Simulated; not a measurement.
{"formula": "KVF3", "space_group": "Pm-3m", "property": "infrared spectrum", "method": {"name": "r²SCAN+U (U = 1 eV on V), from the harmonic vibrations at Γ and the Born charges, with those charges from Berry phases, and with the electronic permittivity in HSE06", "program": "dft", "known_error": "In our tests of r²SCAN on 200 measured infrared and Raman lines of 41 crystals, half of the frequencies were within 1.6% and nine in ten within 7%, soft ones worst, but no intensity was compared with a measurement; none of those tests was on a magnet."}, "notes": ["In our tests HSE06's electronic permittivity was 5% below the measured one in MnO, and 7 to 25% below PBEsol+U's in four oxides.", "By symmetry, the optical modes are 3T1u, seen in infrared spectra alone; and T2u, seen in neither.", "Only a few kinds of bond are examined in naming a mode's motion, so it may also stretch others.", "The lines are at their harmonic, transverse frequencies. Stability away from Γ wasn't calculated. Intensities are areas, averaged over directions and for a mole of the formula as it's written. A relative one has the largest as 100, and is null where symmetry forbids the line. Only the main shares of the kinetic energy are given.", "The remaining notes are on the crystal's structure and ground state.", "In our tests on five chlorides and bromides, the gap in r²SCAN with a U was up to 1.5 eV too narrow. We have tested no fluoride, whose gap may be several eV too narrow.", "r²SCAN+U can choose the wrong magnetic order, or give one to a crystal that really has none."], "values": {"infrared_active_lines": 3, "strongest_line_cm-1": 479, "its_intensity_km_per_mol": 771, "total_intensity_km_per_mol": 1061, "highest_polar_longitudinal_frequency_cm-1": 567, "lines": [{"frequency_cm-1": 110, "symmetry": "T1u", "relative_intensity": 23, "raman_active": false, "kinetic_energy": "K 73%, F 18%"}, {"frequency_cm-1": 168, "symmetry": "T2u", "relative_intensity": null, "raman_active": false, "kinetic_energy": "F 100%"}, {"frequency_cm-1": 226, "symmetry": "T1u", "relative_intensity": 14, "raman_active": false, "kinetic_energy": "F 70%, V 29%"}, {"frequency_cm-1": 479, "symmetry": "T1u", "relative_intensity": 100, "raman_active": false, "kinetic_energy": "F 73%, V 27%", "motion": "stretches V–F"}]}, "structure": {"cell": {"a": 4.138}, "sites": [["K", "1a", 0, 0, 0], ["V", "1b", 0.5, 0.5, 0.5], ["F", "3c", 0, 0.5, 0.5]], "relaxed_in": "r²SCAN+U (U = 1 eV on V)", "starting_structure": "a measured one from the Crystallography Open Database"}, "ground_state": {"method": "r²SCAN+U", "program": "dft", "energy_above_hull_meV_per_atom": 0, "magnetic_order": "antiferromagnetic"}, "notes_on_the_results": {"notes": ["The Born charges, as means over directions and each element's atoms, are 1.21 for K, 2.11 for V and −1.11 for F. A line's dipole needn't follow from the mean Born charges, since their principal values run from −1.85 to −0.74 for F. A flat surface's strongest phonon polariton, at which the permittivity is −1, lies at 540 cm⁻¹."]}, "run_times": {"this_property": ["r²SCAN+U finite-difference Γ-point phonons with their ground state (10 atoms, 5×5×5 k-mesh, spin-polarised): 19 s on 16 vCPUs (AMD EPYC).", "r²SCAN+U single point with Berry-phase polarisation, 5 runs (10 atoms, 5×5×5 k-mesh, spin-polarised): 8 to 28 s each on 4 vCPUs (Intel Xeon), summing to 86 s.", "HSE06 single point (10 atoms, 3×3×3 k-mesh, spin-polarised): 12 s on 16 vCPUs (Intel Xeon).", "HSE06 DFPT permittivity and Born charges with their ground state (10 atoms, 3×3×3 k-mesh, further k-points of its own for the field's response, spin-polarised): 1.9 min on 16 vCPUs (Intel Xeon).", "Together these used 45 vCPU-minutes."]}}